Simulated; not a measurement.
{"formula": "Be4Te3Se", "space_group": "P-4m2", "property": "Seebeck coefficient against doping and temperature", "of": {"carriers": "holes"}, "method": {"name": "Boltzmann equation at a constant relaxation time, on r²SCAN's bands with spin–orbit coupling", "program": "The DFT code and BoltzTraP2 26.3.1", "known_error": "In our only tests with gaps over 1 eV in r²SCAN, on three oxides and TiCoSb, whose gaps reach 2.2 eV, it fell short of all 14 measured coefficients, typically by a third. Our checks add no k-points between the lines that a note describes, so a value can occasionally be off by several times what they show, above all where many bands cross near an edge, as in a supercell."}, "notes": ["Each mass is that of one parabolic band with as many holes and the same conductivity or Seebeck coefficient.", "The values without an axis are for grains of all orientations side by side.", "While one sign of carrier conducts, the coefficient depends on how the relaxation time changes with energy, and not on its length. The second set of values has scattering in proportion to the density of states, which in doped crystals missed measurements by more, nearly always falling short, and sometimes had the wrong sign.", "Doping only moves the Fermi level in the static crystal's bands, which is crude at 10²¹ per cm³. Phonon drag and polarons are left out, and whether the crystal can be so doped or so heated isn't calculated.", "The remaining notes are on the crystal's structure and ground state.", "The gap in r²SCAN is typically 20 to 30% too narrow, by our tests.", "With spin–orbit coupling a gap in r²SCAN is usually too narrow, so it needn't be nearer the real one than the gap without."], "structure": {"cell": {"a": 3.92, "c": 11.049}, "sites": [["Be", "2g", 0, 0.5, 0.13], ["Be", "2g", 0, 0.5, 0.6103], ["Te", "1a", 0, 0, 0], ["Te", "2f", 0.5, 0.5, 0.2595], ["Se", "1d", 0, 0, 0.5]], "relaxed_in": "r²SCAN", "starting_structure": "a calculated one, made by putting other elements into a structure from the Materials Project or the Crystallography Open Database and relaxing it with the learned potential PET-OMat"}, "values": {"net_doping_per_cm3": [1e+18, 1e+19, 1e+20, 1e+21], "seebeck_coefficient_microvolt_per_K": {"300 K": [385, 209, 98, 23], "600 K": [525, 333, 168, 52], "900 K": [599, 402, 219, 79]}, "seebeck_coefficient_with_scattering_by_density_of_states_microvolt_per_K": {"300 K": [298, 122, 44, 5], "600 K": [418, 229, 89, 18], "900 K": [495, 300, 132, 32]}, "seebeck_coefficient_by_axis_microvolt_per_K": {"a": {"300 K": [382, 206, 97, 33], "600 K": [524, 332, 171, 63], "900 K": [604, 408, 227, 91]}, "c": {"300 K": [395, 218, 99, -12], "600 K": [528, 334, 162, 6], "900 K": [586, 389, 200, 33]}}, "conductivity_over_relaxation_time_1e18_per_ohm_m_s": {"300 K": [0.065, 0.61, 5.4, 38], "600 K": [0.056, 0.55, 5.2, 37], "900 K": [0.05, 0.5, 4.8, 36]}, "conductivity_over_relaxation_time_by_axis_1e18_per_ohm_m_s": {"a": {"300 K": [0.071, 0.66, 5.6, 45], "600 K": [0.059, 0.59, 5.4, 44], "900 K": [0.054, 0.54, 5.2, 43]}, "c": {"300 K": [0.054, 0.52, 4.9, 25], "600 K": [0.049, 0.48, 4.6, 23], "900 K": [0.043, 0.43, 4.0, 21]}}, "undoped_seebeck_coefficient_microvolt_per_K": {"900 K": -142}, "undoped_seebeck_coefficient_with_scattering_by_density_of_states_microvolt_per_K": {"900 K": -57}, "undoped_seebeck_coefficient_by_axis_microvolt_per_K": {"a": {"900 K": -227}, "c": {"900 K": 151}}, "undoped_conductivity_over_relaxation_time_1e18_per_ohm_m_s": {"900 K": 1.4e-05}, "undoped_conductivity_over_relaxation_time_by_axis_1e18_per_ohm_m_s": {"a": {"900 K": 1.6e-05}, "c": {"900 K": 9.5e-06}}, "undoped_carriers_of_each_sign_per_cm3": {"900 K": 130000000000000.0}, "fermi_level_below_the_valence_band_top_eV": {"300 K": [-0.04, 0.02, 0.14, 0.42], "600 K": [-0.16, -0.04, 0.11, 0.41], "900 K": [-0.31, -0.13, 0.07, 0.39]}, "conductivity_mass_in_electron_masses": {"300 K": [0.43, 0.46, 0.52, 0.74], "600 K": [0.5, 0.51, 0.55, 0.76], "900 K": [0.56, 0.56, 0.59, 0.79]}, "seebeck_mass_in_electron_masses": {"300 K": [0.43, 0.48, 0.76, 0.78], "600 K": [0.64, 0.66, 0.78, 0.87], "900 K": [0.75, 0.76, 0.81, 0.92]}, "highest_power_factor_over_relaxation_time_1e10_W_per_m_K2_s": {"300 K": 5.3, "600 K": 16, "900 K": 28}, "doping_at_that_power_factor_per_cm3": {"300 K": 1e+20, "600 K": 2e+20, "900 K": 3e+20}, "seebeck_coefficient_at_that_power_factor_microvolt_per_K": {"300 K": 82, "600 K": 121, "900 K": 141}, "with_a_coefficient_of_at_least_100_microvolt_per_K": {"highest_power_factor_over_relaxation_time_1e10_W_per_m_K2_s": {"300 K": 5.1}, "doping_at_that_power_factor_per_cm3": {"300 K": 9e+19}, "seebeck_coefficient_at_that_power_factor_microvolt_per_K": {"300 K": 101}}, "gap_of_these_bands_eV": 2.03}, "ground_state": {"method": "r²SCAN", "program": "dft", "energy_above_hull_meV_per_atom": 28, "magnetic_order": "none"}, "notes_on_the_results": {"notes": ["The bands have a gap of 2.03 eV, against a gap of 2.31 eV without spin–orbit coupling.", "Within 0.3 eV of their top, the valence bands have maxima at Γ (one valley) and at Γ (one valley, 0.10 eV lower).", "The sums count the calculated bands' states within 1.2 eV of the band edges, with BoltzTraP2's limit on the Fermi function's argument (fd._FD_XMAX) set to 60. For the second set, our script finds the mean squared velocity at each energy in bins of 0.005 meV, on up to eight randomly shifted k-meshes.", "BoltzTraP2 interpolated the bands from 599 k-points that symmetry leaves distinct, and misses further points near the edges by about 1 meV. The crystal's lattice planes lie up to 11.0 Å apart, so each k-point near a band edge was put on a line of 16 across the zone, at right angles to those planes. As a check, the sums were repeated with lines of half as many, and with a Fourier series that is smoother from one line to the next, each time with other random shifts. That changes the given tables of Seebeck coefficients and conductivities by 2% or less, with a coefficient's size taken as at least 86 μV/K and at most 500.", "The undoped values hang on the gap, and the coefficient above all on the assumption that electrons and holes have the same relaxation time. At 900 K they hold only for a perfect crystal, since a real one's defects can outnumber so few carriers. At 300 and 600 K so few carriers cross the gap that they aren't given.", "The highest power factor is sought among the dopings of 10¹⁷ to 10²¹ per cm³ that give the coefficient the carriers' own sign, and leave the Fermi level within 0.5 eV of the gap. At 300 K its coefficient is under 100 μV/K in size, so the carriers' own conduction of heat would leave a poor thermoelectric."]}, "run_times": {"this_property": ["r²SCAN+SOC single point with band energies, 3 runs (8 atoms, 50 k-points): from 14 s (bands at 40 k-points) to 21 s (bands at 91 k-points) on 16 vCPUs (AMD EPYC), summing to 54 s.", "r²SCAN+SOC single point with band energies, 2 runs (8 atoms, 50 k-points, bands at 208 k-points): 1.9 to 3.5 min each on 4 vCPUs (Intel Xeon).", "BoltzTraP2, band interpolation and Boltzmann transport, 3 runs (8 atoms, 16 bands): from 21 s (326 irreducible k-points) to 25 s (599 irreducible k-points) on 4 vCPUs (AMD EPYC), summing to 68 s.", "BoltzTraP2, band interpolation and search for valleys (8 atoms, 16 bands, 189 irreducible k-points): 3 s on 4 vCPUs (AMD EPYC).", "Together these used 41 vCPU-minutes."]}}